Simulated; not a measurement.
{"formula": "La2CuIrO6", "space_group": "P-1", "property": "band gap", "method": {"name": "HSE06, without phonons or spin–orbit coupling", "program": "The DFT code (and the DFT code for the ground state's spin–orbit coupling)", "known_error": "In our tests on 44 magnetic insulators of 3d metals, HSE06 missed the measured gap, mostly an edge of absorption, by 0.7 eV on average, and was usually too wide."}, "notes": ["HSE06 with spin–orbit coupling isn't set up here for magnets.", "Spin–orbit coupling, which is left out, may change this gap.", "An atomic sphere holds only a third to three quarters of a 4d or 5d ion's spin.", "Coordinates of k are in the reciprocal axes of the conventional cell.", "The remaining notes are on the crystal's structure and ground state.", "r²SCAN binds monovalent Cu in oxides too weakly against divalent Cu and the metal, by about 0.1 eV for each Cu atom in our test against measurement. So it makes Cu₂O unstable against CuO and Cu, though the real one is stable.", "The ground state's two gaps alone don't show whether spin–orbit coupling has inverted the bands.", "Without a U, r²SCAN can turn an insulating oxide or halide with moments into a metal.", "The magnetic orders were compared without spin–orbit coupling, which is strong on Ir, and can change which is lowest.", "r²SCAN can give a metal moments that are too large, or that the real one lacks, and can choose the wrong order."], "caution": "Some of these results are doubtful; see the notes after them.", "structure": {"cell": {"a": 5.586, "b": 5.826, "c": 7.729, "alpha": 90.16, "beta": 90.07, "gamma": 91.72}, "sites": [["La", "2i", 0.0108, 0.4355, 0.2503], ["La", "2i", 0.4833, 0.937, 0.2507], ["Cu", "1a", 0, 0, 0], ["Cu", "1h", 0.5, 0.5, 0.5], ["Ir", "1b", 0, 0, 0.5], ["Ir", "1e", 0.5, 0.5, 0], ["O", "2i", 0.0918, 0.9815, 0.7523], ["O", "2i", 0.1815, 0.7157, 0.4513], ["O", "2i", 0.2098, 0.6883, 0.045], ["O", "2i", 0.3016, 0.196, 0.4546], ["O", "2i", 0.3074, 0.2089, 0.0495], ["O", "2i", 0.4088, 0.4778, 0.7469]], "relaxed_in": "r²SCAN", "starting_structure": "a calculated one from the Open Quantum Materials Database"}, "values": {"band_gap_eV": 0.83, "gap_type": "direct", "valence_top_at": "zone-boundary point k = (0.5, −0.5, 0)", "conduction_bottom_at": "zone-boundary point k = (0.5, −0.5, 0)", "least_direct_gap_eV": 0.83, "band_gap_with_spin_orbit_eV": null, "sizes_of_the_largest_moments_within_atomic_spheres_μB": {"Cu": 0.75, "Ir": 0.54}}, "measured": ["Measured: ordered moment 0.69 μB (triclinic double perovskite, for Cu, 1.6 K, neutron powder diffraction).", "Measured: ordered moment 0.45 μB (triclinic double perovskite, for Ir, 1.6 K, neutron powder diffraction)."], "ground_state": {"method": "r²SCAN", "program": "The DFT code, and the DFT code for spin–orbit coupling, in r²SCAN's locally collinear form", "energy_above_hull_meV_per_atom": 22, "band_gap_eV": 0.0, "band_gap_with_spin_orbit_eV": 0.15, "magnetic_order": "ferromagnetic"}, "notes_on_the_results": {"notes": ["Both edges belong to the minority spin.", "HSE06 can hold up moments and open a false gap in a compound of a 4d or 5d metal that is really a metal, as many ruthenates and molybdates are.", "The structure was relaxed as a metal's, since r²SCAN leaves it no gap.", "The remaining notes are on the crystal's structure and ground state.", "Another structure of this formula, one built by analogy with a form of La₂CuSnO₆, in space group P2_1/m, lies 6 meV per atom below the crystal.", "The run with the coupling has a gap of 0.15 eV, and the ground state has none without it, where one under 0.05 eV counts as none. With the coupling, single spins ended up to 46° from their starting order and axis, so its changes include that.", "With spin–orbit coupling, Ir's spin density can point many ways within each atom, and r²SCAN has no unique form for that. The run with it takes the locally collinear form, which follows the spin's direction at each point. The gap and Ir's spin can depend strongly on that choice, and on the code. The projected form, which is the DFT code's default and takes only the spin along one axis, tends to give narrower gaps, and the multicollinear form wider ones. None is known to be the most accurate."]}, "run_times": {"this_property": ["HSE06 single point with band energies, 3 runs (20 atoms, 60 k-points, spin-polarised): from 3.2 min to 4.0 min (both of those: bands at 17 k-points) on 16 vCPUs (AMD EPYC), summing to 11 min.", "PBEsol+U single point, 4 runs (20 atoms, 12 k-points, spin-polarised): 12 to 15 s each on 4 vCPUs (AMD EPYC), summing to 54 s.", "PBEsol+U search for the lowest filling of the orbitals (20 atoms, 12 k-points, spin-polarised, light settings): 5.7 min on 4 vCPUs (AMD EPYC).", "PBEsol+U single point (20 atoms, 12 k-points, spin-polarised): 26 s on 4 vCPUs (AMD EPYC).", "Together these used 3.4 vCPU-hours."]}}